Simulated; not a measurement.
{"formula": "Mn2Pt3Cu3", "space_group": "Pmmm", "property": "magnetic ground state among collinear orders", "method": {"name": "r²SCAN", "program": "dft", "known_error": "On metals of V to Ni other than oxides and halides in our tests, it told rightly whether a magnet has a net moment or is an antiferromagnet in 82 of 96, made strong magnets' net moments 14% too large on average, and gave moments to 13 of 22 that have no magnetic order. Its competing phases and elements may have used any of our builds. Put on one zero, their energies agreed within 0.13 meV per atom in nine of ten, but about one magnetic run in fifty ended in another state."}, "notes": ["The moments are spins alone, and a site's is that within a sphere whose radius is about 0.4 of its atom's shortest bond.", "A label such as Cu1 counts that element's sites, in the structure's order.", "The values with spin–orbit coupling rest on a further run, with no atom moved and the spins started along c. All the others leave it out.", "Plain r²SCAN's moments in the antiferromagnetic metals that we tested were about right where the measured ones are large, but 1 to 2 μB too high where those are about 2 μB or less. Plain r²SCAN also gives moments, small or large, to many metals that have no magnetic order."], "caution": "Some of these results are doubtful; see the notes after them.", "structure": {"cell": {"a": 3.888, "b": 3.88, "c": 7.282}, "sites": [["Mn", "2q", 0, 0, 0.2518], ["Pt", "1b", 0.5, 0, 0], ["Pt", "1d", 0.5, 0, 0.5], ["Pt", "1e", 0, 0.5, 0], ["Cu", "1g", 0, 0.5, 0.5], ["Cu", "2t", 0.5, 0.5, 0.2546]], "relaxed_in": "r²SCAN", "starting_structure": "a calculated one from the Alexandria database"}, "values": {"magnetic_order": "antiferromagnetic", "kind_of_order_is_decided_in_this_method": false, "net_moment_μB_per_formula_unit": 0.0, "site_moments_μB": {"Mn": [4.03, -4.03], "Cu1": [0.06, -0.06]}, "with_spin_orbit": {"sizes_of_spin_moments_μB": {"Mn": 4.02}}, "without_it_on_the_same_k_points": {"sizes_of_spin_moments_μB": {"Mn": 4.03}}, "list_of_orders": [{"order": "the ground state's order (spins opposed in none of the Mn–Mn pairs at 3.61 Å, all at 3.65 Å, all at 3.88 Å and none at 3.90 Å)", "energy_meV_per_magnetic_atom": -7.3}, {"order": "spins opposed in all of the Mn–Mn pairs at 3.61 Å, none at 3.65 Å, none at 3.88 Å and all at 3.90 Å", "energy_meV_per_magnetic_atom": -5.2}, {"order": "spins opposed in all of the Mn–Mn pairs at 3.61 Å, all at 3.65 Å, none at 3.88 Å and none at 3.90 Å", "energy_meV_per_magnetic_atom": -3.2}, {"order": "spins opposed in none of the Mn–Mn pairs at 3.61 Å, none at 3.65 Å, all at 3.88 Å and all at 3.90 Å", "energy_meV_per_magnetic_atom": -0.3}, {"order": "parallel spins", "energy_meV_per_magnetic_atom": 0}]}, "ground_state": {"method": "r²SCAN", "program": "dft", "energy_above_hull_meV_per_atom": 53}, "notes_on_the_results": {"notes": ["By their coarse meshes of k-points, the list's energies can be several meV off.", "The magnetic order is undecided, since the lowest states are too close to rank with confidence. One of them has a net moment of 9.2 μB per formula unit, and the values are for another. Spins are parallel out to 3.61 Å, and opposed in all of the Mn–Mn pairs at 3.67 Å and in half at 3.88 Å. The spins form (101) layers 1.7 Å apart, two up and two down.", "This is the lowest state found from 17 collinear starts. The list's distances and energies, per Mn, are from rougher runs with fewer k-points, on the structure relaxed from parallel spins. With the two compared states relaxed and with the full k-points, this state lies 3.4 meV per Mn below parallel spins. The list leaves out further states, from +0.7 up."]}}